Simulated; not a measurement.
{"material": "amorphous SiO₂/largely crystalline HfO₂ with an oxide layer of 75% Ga and 25% Y", "family": "dipole layers between amorphous silica and largely crystalline hafnia", "design": {"dopant": "Ga", "codopant": "Y", "share": 25}, "added_cations_1e14_per_cm2": {"Ga": 5.44, "Y": 1.81}, "method": "Learned potentials made this structure. NEP89 quenched the two films, and PET-MAD relaxed them, and then, with every mass set to 25 u, melted the middle of the stack at 5000 K, held it at 3200 K for 4.5 ps, cooled it to 1400 K in 9 ps and then to 100 K, and relaxed it. r²SCAN at 500 eV (PAW, Γ point, dipole correction) then relaxed it for up to 12 steps, towards 0.12 eV/Å. Atoms tagged 0 stayed where the potentials put them, and those tagged 2 moved as one body. The undoped stacks' and crystalline oxides' values were calculated beforehand in the DFT code, with the same PAW files. A threshold shift is the vacuum step of a blank, which is the same stack with a layer of HfO₂, less this stack's.", "check_against_measurements": "This method missed its check: for six elements, differences between mean shifts were 0.32 V off, where 0.25 was allowed and predicting no change gives 0.44. That supports a large change's direction, and not its size. The other quantities are unchecked. No measured shift was compared for Ga. Measured with Y alone, in other stacks: −0.14 V for 0.1 nm of its oxide, and −0.22 V for 0.7 nm (Zheng et al., IEEE Transactions on Electron Devices, 2022).", "limits": "There is no silicon channel, gate metal or fixed charge, and the layer was put at the interface by hand. The potentials have no explicit long-range electrostatics. PET-MAD's energies favour large dipoles more than r²SCAN's do, so it probably exaggerates differences between layers. The slab's free faces can set its gap. The melt's height is fixed by an assumed volume for each oxide, which the added thickness mostly repeats.", "note": "This is one small glass. Its step scatters from glass to glass by 0.6 to 1.2 V, depending on the layer, so only the mean of many is a prediction. A state's shares are as the DFT code divides it among the atoms, and another division would give other shares.", "zero_of_the_shifts": "The blank only adds HfO₂ to HfO₂, which should shift nothing, yet its vacuum step lies 0.26 ± 0.05 V from that of the stack with no layer, for an unknown cause. So the zero of these shifts is unsure by about that much, and those from the blank were mostly more negative than the measured ones. This layer's mean shift is negative from the blank and positive from the stack with no layer, so the calculation doesn't show which way it moves a threshold.", "threshold_shift_of_all_cells_V": {"mean": -0.03, "standard_error": 0.063, "cells": 128, "mean_from_the_stack_with_no_layer": 0.234}, "r2SCAN": {"vacuum_step_hafnia_less_silica_eV": -1.284, "slab_gap_eV": 4.021, "highest_filled_state_shares": {"Si": 0.01, "O": 0.93, "Hf": 0.04, "Ga": 0.01, "Y": 0.0}, "lowest_empty_state_shares": {"Si": 0.0, "O": 0.39, "Hf": 0.57, "Ga": 0.04, "Y": 0.0}, "threshold_shift_V": -0.089, "largest_force_left_eV_per_angstrom": 0.085, "dopants": {"Ga": {"effective_coordination_number": 3.97, "oxygen_bond_angstrom": 1.861, "share_of_its_oxygens_on_Si": 0.33, "share_of_its_oxygens_on_Hf": 0.62}, "Y": {"effective_coordination_number": 5.31, "oxygen_bond_angstrom": 2.245, "share_of_its_oxygens_on_Si": 0.67, "share_of_its_oxygens_on_Hf": 0.58}}, "Si_O_Si_bridges": 40, "oxygens_on_one_Si": 16, "O_O_bonds": 0}, "structure_from_the_learned_potentials": {"cell_angstrom": [10.5, 10.5, 29.0], "elements": "Si Si Si O Si O Si O O O O Si Si Si Si O O Si O Si Si O O Si O Si O O Si O O Si O Si O Si Si O Si Si Si O O O O O O O O Si O O O O Si O O O O O O O O O O O O O O O O O O Hf Hf O O O O O O O O O Hf O O O O O O O O Hf O O O Hf O Hf O O Hf O Hf Hf Hf O O O Hf O O Hf Hf O O Hf O O Hf Hf O O O Hf Hf O O Hf Hf O Hf O O O O Hf Hf O O Hf O O Ga O O O Y Ga Ga O O Ga O O O Ga Y O O Ga O O", "tags": "10111100011101110101110110100110100001000111000001010100100100000101011121111211211122212221211122121122112222222211222211212111121121211212122111111111111111111111", "positions_angstrom": [[0.702, 7.683, 13.852], [4.583, 10.281, 6.344], [4.503, 6.211, 10.77], [0.718, 1.106, 11.18], [2.11, 10.237, 13.761], [8.236, 3.908, 10.36], [7.96, 3.932, 8.73], [3.571, 0.845, 5.587], [2.392, 4.998, 7.849], [0.353, 8.12, 15.367], [5.754, 6.77, 9.918], [8.502, 6.997, 12.226], [2.43, 1.911, 6.104], [2.303, 1.318, 11.27], [4.547, 3.01, 10.682], [3.014, 0.586, 10.018], [4.439, 0.126, 7.947], [0.135, 4.18, 13.939], [9.932, 1.533, 7.603], [8.433, 4.054, 11.973], [9.927, 0.073, 11.018], [4.286, 6.865, 12.212], [4.771, 2.489, 9.125], [7.414, 1.233, 17.327], [2.952, 2.833, 11.16], [3.667, 1.329, 8.749], [3.174, 6.322, 9.901], [2.744, 3.464, 5.675], [8.448, 7.494, 6.901], [7.387, 8.037, 12.73], [6.187, 0.452, 14.052], [3.612, 7.319, 6.632], [2.075, 6.767, 13.786], [7.721, 10.218, 6.163], [0.664, 5.128, 5.983], [2.115, 6.365, 8.68], [6.062, 6.389, 8.37], [9.191, 10.476, 12.426], [2.249, 4.91, 6.224], [8.604, 1.15, 8.456], [9.87, 1.815, 5.999], [10.272, 5.407, 14.926], [10.402, 9.169, 10.286], [8.856, 7.083, 10.636], [9.361, 3.34, 5.662], [0.924, 1.578, 5.534], [7.606, 2.42, 8.272], [9.434, 7.773, 8.179], [8.337, 8.736, 5.861], [10.005, 7.704, 9.676], [4.711, 6.505, 7.51], [5.492, 2.03, 11.49], [7.852, 10.403, 7.776], [2.827, 0.703, 12.672], [9.651, 4.77, 6.405], [9.295, 4.494, 7.978], [0.743, 6.656, 9.494], [6.132, 10.405, 5.818], [3.072, 6.178, 5.575], [7.83, 5.504, 12.44], [4.128, 8.732, 6.045], [7.008, 7.414, 7.595], [8.808, 6.131, 6.071], [6.715, 4.896, 8.36], [2.352, 7.602, 7.641], [3.202, 4.077, 15.67], [8.712, 0.802, 5.42], [1.246, 9.062, 13.087], [2.51, 1.845, 7.731], [8.942, 0.843, 9.978], [4.757, 4.591, 11.106], [9.992, 4.153, 12.449], [8.736, 1.58, 23.507], [3.998, 8.551, 18.51], [6.933, 10.196, 19.718], [8.116, 6.886, 16.265], [5.215, 0.981, 19.71], [8.706, 3.331, 21.552], [4.607, 9.909, 17.223], [5.088, 7.073, 17.662], [1.052, 8.566, 23.58], [7.826, 8.442, 19.652], [10.218, 4.892, 19.943], [0.359, 8.526, 19.986], [4.86, 5.068, 22.037], [8.74, 8.572, 23.516], [8.703, 10.319, 21.56], [10.224, 1.742, 19.879], [5.98, 3.321, 21.74], [3.49, 1.572, 23.519], [8.709, 6.83, 21.551], [2.565, 9.952, 18.59], [0.736, 6.824, 21.751], [6.099, 6.747, 16.035], [3.615, 1.409, 15.824], [10.345, 2.88, 14.867], [3.492, 8.563, 23.507], [7.45, 6.821, 23.133], [7.637, 1.865, 18.858], [10.116, 5.076, 22.038], [1.24, 2.604, 17.356], [9.211, 4.105, 17.601], [7.445, 3.326, 23.133], [3.457, 6.802, 21.559], [0.892, 6.628, 19.32], [3.904, 1.198, 18.289], [10.116, 8.571, 22.05], [3.451, 10.325, 21.562], [3.452, 3.312, 21.553], [3.49, 5.059, 23.513], [10.117, 1.574, 22.045], [1.049, 1.574, 23.575], [1.047, 5.074, 23.571], [7.448, 10.323, 23.141], [4.013, 5.245, 18.332], [10.317, 10.03, 17.72], [0.728, 3.324, 21.754], [2.201, 10.319, 23.15], [6.301, 8.569, 23.564], [0.73, 10.321, 21.767], [8.493, 3.678, 19.347], [4.97, 3.191, 16.062], [6.295, 5.072, 23.562], [5.232, 3.319, 14.06], [8.737, 5.08, 23.504], [0.806, 10.419, 19.349], [9.45, 8.638, 16.636], [4.034, 3.203, 18.022], [5.298, 8.764, 19.959], [2.2, 6.816, 23.144], [1.202, 3.137, 19.247], [4.831, 5.271, 19.972], [4.86, 1.573, 22.043], [2.65, 7.09, 18.454], [6.298, 1.579, 23.566], [7.442, 10.144, 17.754], [8.283, 1.694, 16.111], [4.868, 8.567, 22.04], [1.84, 2.518, 15.52], [5.975, 10.322, 21.756], [2.117, 4.885, 19.138], [2.2, 3.32, 23.142], [5.982, 6.818, 21.742], [7.368, 5.214, 19.502], [4.87, 10.352, 15.441], [8.612, 9.601, 15.101], [1.706, 3.818, 13.692], [7.908, 2.776, 12.876], [9.303, 1.09, 14.313], [7.186, 9.278, 14.004], [3.736, 7.681, 13.811], [10.26, 6.854, 17.726], [5.852, 1.573, 16.937], [6.21, 2.078, 13.117], [5.864, 8.65, 15.166], [1.185, 0.654, 14.71], [9.938, 7.186, 12.976], [7.288, 6.843, 20.139], [3.592, 4.8, 13.524], [5.792, 4.845, 16.755], [3.433, 9.429, 14.415], [9.463, 5.555, 16.569], [2.318, 1.593, 19.61], [4.63, 6.357, 14.718]]}, "structure_after_r2SCAN": {"cell_angstrom": [10.5, 10.5, 29.0], "elements": "Si Si Si O Si O Si O O O O Si Si Si Si O O Si O Si Si O O Si O Si O O Si O O Si O Si O Si Si O Si Si Si O O O O O O O O Si O O O O Si O O O O O O O O O O O O O O O O O O Hf Hf O O O O O O O O O Hf O O O O O O O O Hf O O O Hf O Hf O O Hf O Hf Hf Hf O O O Hf O O Hf Hf O O Hf O O Hf Hf O O O Hf Hf O O Hf Hf O Hf O O O O Hf Hf O O Hf O O Ga O O O Y Ga Ga O O Ga O O O Ga Y O O Ga O O", "tags": "10111100011101110101110110100110100001000111000001010100100100000101011121111211211122212221211122121122112222222211222211212111121121211212122111111111111111111111", "positions_angstrom": [[0.868, 7.56, 13.83], [4.583, 10.281, 6.344], [4.521, 6.182, 10.744], [0.728, 0.977, 11.357], [2.329, 10.12, 13.759], [8.331, 3.873, 10.337], [7.96, 3.932, 8.73], [3.571, 0.845, 5.587], [2.392, 4.998, 7.849], [0.543, 7.972, 15.348], [5.77, 6.76, 9.911], [8.668, 6.856, 12.222], [2.43, 1.911, 6.104], [2.332, 1.227, 11.287], [4.566, 2.968, 10.689], [2.96, 0.541, 9.969], [4.439, 0.126, 7.947], [0.445, 4.053, 13.835], [9.932, 1.533, 7.603], [8.674, 3.926, 11.931], [9.912, -0.01, 11.018], [4.422, 6.815, 12.195], [4.771, 2.489, 9.125], [7.828, 1.044, 17.186], [2.986, 2.737, 11.165], [3.667, 1.329, 8.749], [3.18, 6.331, 9.902], [2.744, 3.464, 5.675], [8.448, 7.494, 6.901], [7.528, 7.832, 12.759], [6.425, 0.374, 13.936], [3.612, 7.319, 6.632], [2.244, 6.67, 13.728], [7.721, 10.218, 6.163], [0.664, 5.128, 5.983], [2.115, 6.365, 8.68], [6.062, 6.389, 8.37], [9.095, 10.311, 12.385], [2.249, 4.91, 6.224], [8.604, 1.15, 8.456], [9.87, 1.815, 5.999], [10.564, 5.322, 14.753], [10.408, 9.114, 10.278], [8.898, 6.973, 10.614], [9.361, 3.34, 5.662], [0.924, 1.578, 5.534], [7.606, 2.42, 8.272], [9.434, 7.773, 8.179], [8.337, 8.736, 5.861], [10.011, 7.653, 9.664], [4.711, 6.505, 7.51], [5.568, 2.028, 11.469], [7.852, 10.403, 7.776], [2.975, 0.576, 12.622], [9.651, 4.77, 6.405], [9.295, 4.494, 7.978], [0.744, 6.615, 9.481], [6.132, 10.405, 5.818], [3.072, 6.178, 5.575], [8.09, 5.342, 12.501], [4.128, 8.732, 6.045], [7.008, 7.414, 7.595], [8.808, 6.131, 6.071], [6.715, 4.896, 8.36], [2.352, 7.602, 7.641], [3.519, 3.942, 15.629], [8.712, 0.802, 5.42], [1.394, 8.988, 13.111], [2.51, 1.845, 7.731], [9.002, 0.834, 9.968], [4.754, 4.557, 11.075], [10.257, 3.975, 12.355], [9.293, 1.381, 23.322], [4.383, 8.438, 18.344], [7.378, 9.963, 19.518], [8.418, 6.784, 16.151], [5.719, 0.821, 19.574], [9.263, 3.132, 21.367], [5.09, 9.806, 17.12], [5.55, 7.022, 17.53], [1.609, 8.367, 23.395], [8.222, 8.169, 19.395], [10.805, 4.64, 19.728], [0.883, 8.357, 19.809], [5.418, 4.87, 21.852], [9.297, 8.374, 23.331], [9.26, 10.121, 21.375], [10.778, 1.642, 19.718], [6.538, 3.123, 21.555], [4.048, 1.374, 23.334], [9.266, 6.632, 21.366], [2.942, 9.84, 18.266], [1.293, 6.626, 21.566], [6.419, 6.693, 15.845], [3.977, 1.301, 15.786], [10.678, 2.787, 14.819], [4.049, 8.365, 23.322], [8.007, 6.623, 22.948], [8.185, 1.541, 18.732], [10.673, 4.878, 21.853], [1.66, 2.539, 17.413], [9.463, 3.982, 17.328], [8.002, 3.127, 22.948], [4.014, 6.603, 21.374], [1.352, 6.466, 19.119], [4.366, 1.057, 18.182], [10.673, 8.373, 21.865], [4.008, 10.126, 21.377], [4.009, 3.114, 21.368], [4.047, 4.861, 23.328], [10.674, 1.375, 21.86], [1.606, 1.376, 23.39], [1.604, 4.875, 23.386], [8.005, 10.125, 22.956], [4.504, 5.17, 18.199], [10.617, 9.908, 17.648], [1.286, 3.125, 21.569], [2.758, 10.121, 22.965], [6.858, 8.371, 23.379], [1.287, 10.122, 21.582], [9.142, 3.376, 19.117], [5.316, 3.07, 15.983], [6.852, 4.874, 23.377], [5.561, 3.275, 13.998], [9.294, 4.882, 23.319], [1.254, 10.28, 19.165], [9.627, 8.554, 16.606], [4.404, 3.084, 17.968], [5.712, 8.62, 19.78], [2.757, 6.617, 22.959], [1.94, 3.017, 19.343], [5.463, 5.18, 19.77], [5.417, 1.375, 21.858], [3.066, 6.951, 18.174], [6.855, 1.38, 23.381], [7.826, 9.918, 17.509], [8.679, 1.538, 15.977], [5.425, 8.369, 21.855], [2.139, 2.429, 15.549], [6.532, 10.124, 21.571], [2.712, 4.83, 19.178], [2.757, 3.121, 22.956], [6.539, 6.619, 21.557], [7.994, 4.853, 19.531], [5.182, 10.22, 15.315], [8.929, 9.501, 14.987], [2.015, 3.705, 13.618], [8.164, 2.621, 12.778], [9.67, 0.965, 14.219], [7.526, 9.268, 13.829], [3.871, 7.585, 13.78], [10.59, 6.692, 17.638], [6.288, 1.524, 16.886], [6.452, 1.992, 13.017], [6.203, 8.586, 15.04], [1.484, 0.55, 14.76], [10.13, 7.124, 12.883], [7.792, 6.536, 19.934], [3.872, 4.721, 13.514], [6.084, 4.774, 16.596], [3.662, 9.327, 14.379], [9.789, 5.484, 16.414], [2.863, 1.326, 19.584], [4.786, 6.32, 14.719]]}, "run_times": ["melt and quench of 2 cells with the learned potential PET-MAD, 64 runs (164 atoms): 2,656 to 9,174 s each on 4 vCPUs (AMD EPYC, Intel Xeon).", "r²SCAN relaxation, 128 runs (164 atoms): 116 to 869 s each on 16 vCPUs (AMD EPYC, Intel Xeon).", "HSE06 single point, 4 runs (164 atoms): 796 to 1,583 s each on 16 vCPUs (Intel Xeon)."]}